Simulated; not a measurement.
{"formula": "C9H12N2O3", "space_group": "P-1", "property": "orbital make-up of the electronic states", "method": {"name": "r²SCAN+rVV10, with Löwdin's projections of the states", "program": "our DFT code", "known_error": "In our tests on 61 crystals, our DFT code and VASP agreed within 0.05 eV on a centre and 1 point on a share nine times in ten, but another choice of orbitals often changes a share by 10 to 60% of itself, and typically moves a centre by 0.1 eV, or by 0.3 for an early metal's d and 0.7 for a metal's p."}, "notes": ["Our DFT code projects the states on free atoms' orbitals, made orthogonal by Löwdin's method, and our own script averages over energy, so counts and shares are approximate.", "A shell's centre is the mean energy of the middle 80% of its filled states, over all its element's atoms, and its marks are the means around their 10% and 90% points. Its count includes its share of the bonds, so a formally empty shell has one too.", "What a shell has below the lowest energy that is counted, as in the 2s bands of N, O and F, is left out, so its count can be short.", "Energies are from the valence-band top, and states are counted down to −12 eV. A shell may have gaps between its marks, so its centre is a mean and needn't be a level. Weight in a distant band can pull a mark far out, and the centre too.", "The shares of the highest filled and the lowest empty state are means over any states that are degenerate with them. Those within 0.3 eV can differ, since a flatter band nearby can outweigh that state.", "The rest of the states lies in shells that aren't named, such as most elements' outer s, or in no orbital, as between the atoms.", "The remaining notes are on the crystal's structure and ground state.", "In a crystal of molecules, the gap in r²SCAN+rVV10 was typically 35 to 45% narrower than by G₀W₀ in our tests."], "values": {"filled_shells": {"C 2p": {"electrons_per_atom": 2.6, "centre_eV": -5.21, "lower_mark_eV": -9.0, "upper_mark_eV": -1.1}, "H 1s": {"electrons_per_atom": 0.6, "centre_eV": -5.87, "lower_mark_eV": -9.7, "upper_mark_eV": -3.5}, "O 2p": {"electrons_per_atom": 4.6, "centre_eV": -4.06, "lower_mark_eV": -8.2, "upper_mark_eV": -1.4}, "N 2p": {"electrons_per_atom": 3.3, "centre_eV": -5.33, "lower_mark_eV": -9.7, "upper_mark_eV": -0.9}}, "shares_within_0.3_eV_of_the_valence_band_top_percent": {"C 2p": 84, "N 2p": 12, "O 2p": 2, "H 1s": 1, "the rest": 1}, "shares_within_0.3_eV_of_the_conduction_band_bottom_percent": {"C 2p": 60, "N 2p": 20, "O 2p": 12, "H 1s": 3, "the rest": 5}, "shares_of_the_highest_filled_state_percent": {"C 2p": 89, "N 2p": 8, "O 2p": 2, "H 1s": 1, "the rest": 1}, "shares_of_the_lowest_empty_state_percent": {"C 2p": 59, "N 2p": 18, "O 2p": 13, "H 1s": 5, "the rest": 6}}, "structure": {"cell": {"a": 7.52, "b": 7.898, "c": 8.125, "alpha": 86.3, "beta": 72.68, "gamma": 72.21}, "sites": [["C", "2i", 0.0407, 0.1392, 0.217], ["C", "2i", 0.0464, 0.815, 0.2806], ["C", "2i", 0.1063, 0.9575, 0.1799], ["C", "2i", 0.1533, 0.2195, 0.0843], ["C", "2i", 0.2024, 0.2774, 0.5004], ["C", "2i", 0.2604, 0.3973, 0.6005], ["C", "2i", 0.2828, 0.0844, 0.9688], ["C", "2i", 0.3529, 0.76, 0.9269], ["C", "2i", 0.4619, 0.3222, 0.6206], ["H", "2i", 0.073, 0.797, 0.6693], ["H", "2i", 0.0888, 0.359, 0.4467], ["H", "2i", 0.1458, 0.3584, 0.0751], ["H", "2i", 0.1545, 0.4346, 0.7275], ["H", "2i", 0.2209, 0.0157, 0.5913], ["H", "2i", 0.2586, 0.5217, 0.5323], ["H", "2i", 0.256, 0.678, 0.9519], ["H", "2i", 0.3261, 0.2088, 0.3934], ["H", "2i", 0.3931, 0.0873, 0.8491], ["H", "2i", 0.3888, 0.7899, 0.7904], ["H", "2i", 0.3696, 0.6311, 0.2576], ["H", "2i", 0.4863, 0.6871, 0.9591], ["O", "2i", 0.1567, 0.6571, 0.2656], ["O", "2i", 0.4099, 0.8008, 0.468], ["O", "2i", 0.4878, 0.4081, 0.7413], ["N", "2i", 0.1327, 0.1429, 0.607], ["N", "2i", 0.2549, 0.9266, 0.0265]], "relaxed_in": "r²SCAN+rVV10", "starting_structure": "a measured one from the Crystallography Open Database"}, "ground_state": {"method": "r²SCAN+rVV10", "program": "our DFT code", "energy_above_hull_meV_per_atom": 158, "magnetic_order": "none"}, "notes_on_the_results": {"notes": ["The remaining notes are on the crystal's structure and ground state.", "Its volume ends 9% smaller than in the measured structure from which it began. The calculation leaves out thermal and zero-point expansion."]}, "run_times": {"this_property": ["Our DFT code, r²SCAN+rVV10 single point with density of states (52 atoms, 4×4×4 k-mesh, 448-point k-mesh for the density of states): 2.0 min on 16 vCPUs (AMD EPYC)."]}}